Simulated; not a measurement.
{"formula": "La5Rh2Au5", "space_group": "C2/m", "property": "plasma frequency and Fermi velocity", "method": {"name": "r²SCAN", "program": "The DFT code and BoltzTraP2 26.3.1", "known_error": "In our tests on 28 metals, its plasma frequencies missed the measured ones by 13% in the median and were mostly too high, most of all in the magnets Fe and FeSn, at 1.7 and 2.6 times the measured."}, "notes": ["BoltzTraP2 interpolated the bands from 1497 irreducible k-points. The sums over the Fermi surface are at 300 K, without spin–orbit coupling. The plasma frequency is Drude's, unscreened. All electrons are taken to have one mean free path λ, which isn't calculated. Correlations that make electrons heavier are left out."], "structure": {"cell": {"a": 17.196, "b": 4.063, "c": 11.953, "beta": 133.25}, "sites": [["La", "2a", 0, 0, 0], ["La", "4i", 0.1083, 0, 0.4058], ["La", "4i", 0.1901, 0, 0.8079], ["Rh", "4i", 0.3817, 0, 0.7524], ["Au", "2d", 0, 0.5, 0.5], ["Au", "4i", 0.2553, 0, 0.32], ["Au", "4i", 0.4152, 0, 0.1319]], "relaxed_in": "r²SCAN", "starting_structure": "a calculated one from the Alexandria database"}, "values": {"plasma_frequency_eV": 2.92, "rms_fermi_velocity_1e5_m_per_s": 3.84, "resistivity_times_mean_free_path_1e-16_ohm_m2": 23.9, "lowest_plasma_frequency_eV": 2.38, "highest_plasma_frequency_eV": 3.4, "resistivity_times_mean_free_path_along_best_axis_1e-16_ohm_m2": 18.1, "resistivity_times_mean_free_path_along_worst_axis_1e-16_ohm_m2": 33.2}, "ground_state": {"method": "r²SCAN", "program": "dft", "energy_above_hull_meV_per_atom": 23, "magnetic_order": "none"}, "notes_on_the_results": {"notes": ["The plasma frequency is 3.40 eV along b, 2.88 at 17° from a and 2.38 at 17° from the normal to the ab plane, with a root mean square of 2.92. On their own k-mesh, these sums have 0.56 states per eV and atom at the Fermi level.", "The resistivity times λ is 18.1 × 10⁻¹⁶ Ω m² along b, 24.7 at 5° from a and 33.2 at 5° from the normal to the ab plane, with a harmonic mean of 23.9."]}, "run_times": {"this_property": ["r²SCAN single point with band energies, 8 runs (12 atoms, 160 k-points): from 22 s (bands at 88 k-points) to 51 s (bands at 749 k-points) on 16 vCPUs (AMD EPYC), summing to 5.1 min.", "BoltzTraP2, band interpolation and Boltzmann transport, 4 runs (12 atoms, 8 bands): from 3 s (88 irreducible k-points) to 10 s (1,497 irreducible k-points) on 4 vCPUs (AMD EPYC), summing to 21 s.", "Together these used 83 vCPU-minutes."]}}